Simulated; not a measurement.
{"molecule": "LaBr2", "what": "How lanthanum dibromide ionises, takes up an electron and breaks into ions, in the gas", "formula": "Br2La", "about": "Each species is calculated as one molecule in vacuum, in its lowest form found. Molecules are chosen to fill series, and some have never been made.", "series": ["The ions of MBr2, in the gas", "The ions of LaX2, in the gas", "The ions of LaBrₙ, in the gas", "Ions by the loss of Br from MBr2, in the gas", "Ions by the loss of X from LaX2, in the gas", "Ions by the loss of Br from LaBrₙ, in the gas"], "method": {"program": "PySCF 2.15.1, with density fitting. Our own code converges most of its orbitals, by direct minimisation, moves the atoms, and does some of its sums in a faster order.", "structures": "Relaxed in ωB97X-D3(BJ) and def2-TZVP (def2-SVP on C and H past 12 atoms), with core potentials beyond Kr, and with diffuse s and p functions for an anion. Differences of its forces gave the harmonic vibrations. Hirshfeld's charges and spins rest on spherical, spin-restricted Hartree–Fock atoms in their ground configurations, with fractional fillings.", "search": "A neutral's shapes, conformers and spins were searched with the learned potential OrbMol-v2, and then with DFT. Each ion was relaxed in its likely spins, first in def2-SVP, from the neutral's structure, from forms that the potential proposed and, with up to 8 atoms, from stretched and bent ones. It's the lowest form that any start reached, even if its bonds changed. Other isomers weren't searched for, and may lie lower.", "energies": "Differences of single points on those structures, with all electrons and scalar relativity (X2C), in x2c-TZVPPall with diffuse s, p and d functions (on H, x2c-TZVPall with a diffuse s). Each electronic state is the lowest found in ωB97X-D3(BJ), and the other methods start from it. Open shells are unrestricted, and so is a singlet where that was found to lower it. The main method is ωB97M-V, whose VV10 term is added after convergence, and B2GP-PLYP is a double hybrid. Each species has the spin that is lowest in ωB97M-V, unless all three other functionals put another lower. PBE0, and r²SCAN more so, tend to spread a hole or an extra electron too widely, which makes such ions too stable. An anion counts only if it holds its electron, in ωB97M-V and at its own structure, since the energy of one that doesn't depends on the basis.", "CCSD(T)": "On BHandHLYP's determinant of the same state, in x2c-QZVPPall with diffuse s to f functions (on H, x2c-TZVPPall with diffuse s and p). The empty orbitals are cut to the natural ones with fillings over about 10⁻⁴, and MP2 adds the rest. The valence is correlated, with the outer core of groups 1 to 12 and the filled d shell of groups 13 and 14. It isn't extrapolated to a complete basis.", "shared_terms": "Every method's value includes the same spin–orbit shift, from two-component X2C with Boettger's screening, in a split-valence basis, with 30% exact and 70% non-collinear Slater exchange, whose spin part is scaled where a transition metal's spin would otherwise change. In tests that scaling itself lowered a state by up to 0.14 eV (2% of an ionisation energy), and which states had it isn't recorded. The shift can also miss much of a degenerate level's lowering, which matters most in small radicals of heavy metals. Adiabatic values and thresholds are for 0 K, with the same unscaled zero-point energies. Vertical ones have none. An affinity is positive where the anion lies below the neutral.", "neutrals_whose_search_was_refined_in_PBE0-D3(BJ)_in_dft": ["LaBr2", "LaBr"]}, "checks_against_measurements": ["On 24 measured vertical ionisation energies of transition metals' compounds (d⁰ and d¹⁰ halides and oxides, metallocenes and two carbonyls), ωB97M-V is off by a mean of 0.22 eV (2.3%), which passes the limit of 5% that was set beforehand, as do its trends. Its mean signed error is -0.7%, and its largest is 0.64 eV. Its differences between related molecules are 32% off, and 27 of the 30 that are clearly not zero have the right sign. The other methods' mean errors are PBE0-D3(BJ) 3.5% on 24, r²SCAN-D4 4.2% on 24, B2GP-PLYP-D3(BJ) 4.2% on 24, CCSD(T) 1.6% on 16.", "On 23 measured adiabatic ionisation energies of transition metals' compounds (small oxides, carbonyls, Cp compounds and three monofluorides), ωB97M-V is off by a mean of 0.22 eV (2.9%), which passes the limit of 5% that was set beforehand, as do its trends. It had no case like this one, so this counts as unchecked.", "On 36 measured adiabatic electron affinities of transition metals' compounds (mostly oxides and carbonyls, with only two halides), ωB97M-V is off by a mean of 0.20 eV (9.8%), which passes the limit of 12% that was set beforehand, as do its trends. It had no case like this one, so this counts as unchecked.", "On 14 measured vertical detachment energies (two thirds of them of metal halides' closed-shell anions), ωB97M-V is off by a mean of 0.13 eV (2.7%), but that is too few to judge. It gave no value for 1 more. Its mean signed error is -2.0%, and its largest is 0.22 eV. Its differences between related molecules are 17% off, and 5 of the 5 that are clearly not zero have the right sign. The other methods' mean errors are PBE0-D3(BJ) 11.1% on 14, r²SCAN-D4 15.0% on 14, B2GP-PLYP-D3(BJ) 5.4% on 14, CCSD(T) 1.2% on 14.", "On 16 measured thresholds of dissociative ionisation (of halomethanes, three hydrides and three carbonyls), ωB97M-V is off by a mean of 0.25 eV (2.1%), which passes the limit of 3% that was set beforehand, as do its trends. It had no case like this one, so this counts as unchecked.", "Vertical affinities and the other thresholds have no check of their own."], "check_of_the_search": "120 of these molecules, of up to 25 atoms, were drawn at random and calculated again from other starts, with twice the search. Of 63 main-group ones, 59 kept their ionisation energies and adiabatic affinity within 0.05 eV (about 0.5% of an ionisation energy), and in 1 a value changed by over 0.2 eV or only one search found the ion. Of 57 with a transition metal, 54 kept their ionisation energies and adiabatic affinity within 0.05 eV (about 0.5% of an ionisation energy), and in none a value changed by over 0.2 eV or only one search found the ion.", "check_in_a_second_code": "Psi4 1.11 repeated ωB97M-V's single points for 56 small molecules drawn at random, from its own first guess and with no search for the electronic state. Of 99 adiabatic ionisation energies and affinities, 88 agree within 0.02 eV (about 0.2% of an ionisation energy, or 1% of an affinity), and 9 differ by over 0.1 eV. In 8 of those Psi4's total energies are the higher, as they would be if it stopped in a higher state. The median difference is 0.3 meV. ", "doubts": ["Some of these results are doubtful; see the notes after them."], "ionisation": {"vertical_ionisation_energy": {"eV": {"ωB97M-V": 5.95, "PBE0-D3(BJ)": 6.02, "r²SCAN-D4": 6.01, "B2GP-PLYP-D3(BJ)": 6.01, "CCSD(T)": 6.01}, "agreement": "They agree on its sign, and span 0.07 eV (1% of ωB97M-V's).", "of_which_eV": {"spin–orbit": 0.0}}, "adiabatic_ionisation_energy": {"eV": {"ωB97M-V": 5.88, "PBE0-D3(BJ)": 5.94, "r²SCAN-D4": 5.94, "B2GP-PLYP-D3(BJ)": 5.95, "CCSD(T)": 5.96}, "agreement": "They agree on its sign, and span 0.08 eV (1% of ωB97M-V's).", "of_which_eV": {"zero-point": 0.01, "spin–orbit": 0.0}}, "the_ion's_relaxation_from_the_neutral's_structure_in_ωB97M-V_eV": -0.07, "the_orbital_that_is_emptied_in_ωB97M-V": {"percent_on": {"La 6s": 52, "La 5d": 39, "beyond the free atoms' filled and partly filled shells": 8}, "rms_radius_Å": 2.2, "without_that_electron_it_is_a": "singlet"}}, "attachment": {"vertical_electron_affinity": {"eV": {"ωB97M-V": 1.27, "PBE0-D3(BJ)": 1.13, "r²SCAN-D4": 1.19, "B2GP-PLYP-D3(BJ)": 1.25, "CCSD(T)": 1.4}, "agreement": "They agree on its sign, and span 0.27 eV (21% of ωB97M-V's).", "of_which_eV": {"spin–orbit": 0.02}}, "adiabatic_electron_affinity": {"eV": {"ωB97M-V": 1.41, "PBE0-D3(BJ)": 1.21, "r²SCAN-D4": 1.31, "B2GP-PLYP-D3(BJ)": 1.37, "CCSD(T)": 1.57}, "agreement": "They agree on its sign, and span 0.36 eV (26% of ωB97M-V's).", "of_which_eV": {"zero-point": 0.01, "spin–orbit": 0.02}}, "anion's_vertical_detachment_energy": {"eV": {"ωB97M-V": 1.45, "PBE0-D3(BJ)": 1.29, "r²SCAN-D4": 1.37, "B2GP-PLYP-D3(BJ)": 1.42, "CCSD(T)": 1.6}, "agreement": "They agree on its sign, and span 0.31 eV (21% of ωB97M-V's).", "of_which_eV": {"spin–orbit": 0.02}}, "the_ion's_relaxation_from_the_neutral's_structure_in_ωB97M-V_eV": -0.14, "the_extra_electron's_orbital_in_the_relaxed_anion_in_ωB97M-V": {"percent_on": {"La 6s": 68, "La 5d": 24, "beyond the free atoms' filled and partly filled shells": 7}, "rms_radius_Å": 2.6, "without_that_electron_it_is_a": "doublet"}}, "breaking": {"a_threshold_is": "The least energy that an electron has to bring, for two parts at rest in their lowest forms. An ion can appear later than that, since no barrier or rate of breaking is calculated, and attachment happens only at the molecule's resonances, which aren't calculated either. A negative threshold means that the step gives out energy. To break a bond into neutrals or an ion pair, an electron usually has to excite the molecule first, which can take several eV more than the energy given. Only the breaks that are listed were calculated, and another, such as one within a ligand or the loss of H2 or HX, may need less.", "breaks": [{"parts": [{"species": "LaBr", "name": "lanthanum monobromide", "spins": {"LaBr": "singlet", "LaBr⁺": "doublet", "LaBr⁻": "doublet"}, "in_ωB97M-V_eV": {"adiabatic ionisation energy": 5.62, "adiabatic electron affinity": 0.94}}, {"species": "Br", "name": "bromine atom", "spins": {"Br": "doublet", "Br⁺": "triplet", "Br⁻": "singlet"}, "in_ωB97M-V_eV": {"adiabatic ionisation energy": 11.71, "adiabatic electron affinity": 3.23}}], "thresholds": [{"bond dissociation energy at 0 K": "LaBr2 → LaBr + Br", "eV": {"ωB97M-V": 4.46, "PBE0-D3(BJ)": 4.57, "r²SCAN-D4": 4.59, "B2GP-PLYP-D3(BJ)": 4.66, "CCSD(T)": 4.48}, "agreement": "They agree on its sign, and span 0.20 eV (4% of ωB97M-V's).", "of_which_eV": {"zero-point": -0.02, "spin–orbit": -0.18}}, {"dissociative ionisation": "e⁻ + LaBr2 → LaBr⁺ + Br + 2 e⁻", "eV": {"ωB97M-V": 10.08, "PBE0-D3(BJ)": 10.23, "r²SCAN-D4": 10.31, "B2GP-PLYP-D3(BJ)": 10.35, "CCSD(T)": 10.22}, "agreement": "They agree on its sign, and span 0.27 eV (3% of ωB97M-V's).", "of_which_eV": {"zero-point": -0.02, "spin–orbit": -0.17}, "dissociation_energy_of_LaBr2⁺_into_these_in_ωB97M-V_eV": 4.2}, {"dissociative ionisation": "e⁻ + LaBr2 → LaBr + Br⁺ + 2 e⁻", "eV": {"ωB97M-V": 16.17, "PBE0-D3(BJ)": 16.32, "r²SCAN-D4": 16.41, "B2GP-PLYP-D3(BJ)": 16.33, "CCSD(T)": 16.15}, "agreement": "They agree on its sign, and span 0.26 eV (2% of ωB97M-V's).", "of_which_eV": {"zero-point": -0.02, "spin–orbit": -0.23}, "dissociation_energy_of_LaBr2⁺_into_these_in_ωB97M-V_eV": 10.28}, {"dissociative attachment": "e⁻ + LaBr2 → LaBr⁻ + Br", "eV": {"ωB97M-V": 3.52, "PBE0-D3(BJ)": 3.6, "r²SCAN-D4": 3.66, "B2GP-PLYP-D3(BJ)": 3.74, "CCSD(T)": 3.35}, "agreement": "They agree on its sign, and span 0.39 eV (11% of ωB97M-V's).", "of_which_eV": {"zero-point": -0.02, "spin–orbit": -0.24}, "dissociation_energy_of_LaBr2⁻_into_these_in_ωB97M-V_eV": 4.93}, {"dissociative attachment": "e⁻ + LaBr2 → LaBr + Br⁻", "eV": {"ωB97M-V": 1.23, "PBE0-D3(BJ)": 1.31, "r²SCAN-D4": 1.27, "B2GP-PLYP-D3(BJ)": 1.43, "CCSD(T)": 1.22}, "agreement": "They agree on its sign, and span 0.21 eV (17% of ωB97M-V's).", "of_which_eV": {"zero-point": -0.02, "spin–orbit": -0.02}, "dissociation_energy_of_LaBr2⁻_into_these_in_ωB97M-V_eV": 2.64}, {"ion pair": "e⁻ + LaBr2 → LaBr⁺ + Br⁻ + e⁻", "eV": {"ωB97M-V": 6.85, "PBE0-D3(BJ)": 6.97, "r²SCAN-D4": 6.98, "B2GP-PLYP-D3(BJ)": 7.12, "CCSD(T)": 6.96}, "agreement": "They agree on its sign, and span 0.27 eV (4% of ωB97M-V's).", "of_which_eV": {"zero-point": -0.02, "spin–orbit": -0.01}}]}], "notes": ["In ωB97M-V the lowest dissociative ionisation here is e⁻ + LaBr2 → LaBr⁺ + Br + 2 e⁻, at 10.08 eV. It's the lowest in the other methods too.", "In ωB97M-V the lowest dissociative attachment here is e⁻ + LaBr2 → LaBr + Br⁻, at 1.23 eV. It's the lowest in the other methods too."]}, "structures": [{"species": "LaBr2", "spin": "doublet", "⟨S²⟩_in_ωB97M-V": 0.75, "in_ωB97X-D3(BJ)": {"parts": [{"part": "La", "count": 1, "Hirshfeld_charge_e": 0.59, "Hirshfeld_spin": 0.96}, {"part": "Br", "count": 2, "distances_Å": {"La–Br": 2.699}, "Hirshfeld_charge_e": -0.29, "Hirshfeld_spin": 0.02}], "angles_degrees": {"Br–La–Br": [118]}, "zero_point_energy_eV": 0.033, "harmonic_wavenumbers_cm⁻¹": "42 236 260", "atoms_Å": "La 0.000 0.000 0.000; Br 2.486 1.052 0.002; Br -1.894 1.248 -1.463"}}, {"species": "LaBr2⁺", "spin": "singlet", "starts_relaxed": {"by the learned potential": 22, "by DFT": 7}, "in_ωB97X-D3(BJ)": {"parts": [{"part": "La", "count": 1, "Hirshfeld_charge_e": 1.28}, {"part": "Br", "count": 2, "distances_Å": {"La–Br": 2.618}, "Hirshfeld_charge_e": -0.14}], "angles_degrees": {"Br–La–Br": [108]}, "zero_point_energy_eV": 0.039, "harmonic_wavenumbers_cm⁻¹": "54 283 296", "atoms_Å": "La 0.000 0.000 0.000; Br 2.381 1.089 -0.034; Br -1.572 1.412 -1.547"}}, {"species": "LaBr2⁻", "spin": "singlet", "spins_relaxed": ["singlet", "triplet"], "electronic_energies_of_other_low_spins_over_this_one_eV": {"triplet": {"ωB97M-V": 0.37, "PBE0-D3(BJ)": 0.03, "r²SCAN-D4": 0.1, "B2GP-PLYP-D3(BJ)": 0.28}}, "starts_relaxed": {"by the learned potential": 36, "by DFT": 15}, "in_ωB97X-D3(BJ)": {"parts": [{"part": "La", "count": 1, "Hirshfeld_charge_e": -0.17}, {"part": "Br", "count": 2, "distances_Å": {"La–Br": 2.777}, "Hirshfeld_charge_e": -0.42}], "angles_degrees": {"Br–La–Br": [135]}, "zero_point_energy_eV": 0.028, "harmonic_wavenumbers_cm⁻¹": "27 190 227", "atoms_Å": "La 0.000 0.000 0.000; Br -0.859 0.187 2.634; Br 0.263 -2.082 -1.819"}}], "notes_on_the_results": {"doubts": ["The methods disagree on the spin of LaBr: the triplet is lower in r²SCAN-D4, by up to 0.03 eV. The relaxed LaBr is taken as the singlet in every method.", "In ωB97M-V, LaBr is a mixture of spins (⟨S²⟩ is 0.35, against 0.00 for a pure singlet), and no energy is corrected for that.", "In the reference determinant of B2GP-PLYP-D3(BJ), LaBr⁻ is a mixture of spins (⟨S²⟩ is 1.09, against 0.75 for a pure doublet), which makes B2GP-PLYP-D3(BJ) less sure.", "In the reference determinant of CCSD(T), LaBr2⁻ at the neutral's structure is a mixture of spins (⟨S²⟩ is 0.48, against 0.00 for a pure singlet), which makes CCSD(T) less sure."]}, "run_times": ["ωB97X-D3(BJ) relaxations of a neutral species, with its vibrations, and its single points in four functionals and with spin–orbit coupling, and its ions at that structure, its Hartree–Fock orbitals and its dipole in small fields, in PySCF, 3 runs (1 to 3 atoms): 18 to 777 s each on 4 vCPUs (AMD EPYC).", "CCSD(T) in a quadruple-zeta basis, in PySCF, 3 runs (3 atoms): 62 to 683 s each on 8 vCPUs (AMD EPYC).", "search over the ions' shapes, conformers and spins, with the learned potential OrbMol-v2 (3 atoms): 26 s on 4 vCPUs (AMD EPYC).", "ωB97X-D3(BJ) relaxations of a cation, with its vibrations, and its single points in four functionals and with spin–orbit coupling, in PySCF, 3 runs (1 to 3 atoms): 17 to 313 s each on 4 vCPUs (AMD EPYC, Intel Xeon).", "ωB97X-D3(BJ) relaxations of an anion, with its vibrations, and its single points in four functionals and with spin–orbit coupling, in PySCF, 3 runs (1 to 3 atoms): 22 to 914 s each on 4 vCPUs (AMD EPYC, Intel Xeon).", "CCSD(T) in a quadruple-zeta basis, in PySCF, 6 runs (1 to 2 atoms): 13 to 312 s each on 4 vCPUs (AMD EPYC)."]}